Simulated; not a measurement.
{"formula": "Sn2(PO4)2(SO4)", "space_group": "Cc", "property": "effective masses", "method": {"name": "r²SCAN without spin–orbit coupling or phonons, as the bare bands' conductivity masses, averaged over each edge's carriers at 300 K", "program": "The DFT code and BoltzTraP2 26.3.1", "known_error": "We have no test on bands as narrow as its holes', whose masses depend strongly on the functional, and whose real carriers often hop as small polarons, while in our tests the electrons' masses of 12 semiconductors were 8% off HSE06's."}, "notes": ["A carrier's mass is the harmonic mean over directions.", "The distance to the next band is the least at one k-point, among the states within 0.1 eV of the edge.", "The remaining notes are on the crystal's structure and ground state.", "The gap in r²SCAN is typically 20 to 30% too narrow, by our tests."], "caution": "The crystal's structure or ground state is in some doubt; see the notes after the results.", "values": {"electron_mass_mₑ": 0.56, "electron_masses_by_direction_mₑ": {"along b": 0.5, "at 8° from c": 0.55, "at 8° from the normal to the bc plane": 0.66}, "electron_density_of_states_mass_mₑ": 0.55, "effective_density_of_conduction_states_at_300_K_per_cm3": 1e+19, "conduction_bottom_at": "Γ", "distance_to_the_next_conduction_band_eV": 0.72, "hole_mass_mₑ": 4.3, "hole_masses_by_direction_mₑ": {"at 20° from a": 3.2, "along b": 3.2, "at 20° from the normal to the ab plane": 14}, "hole_density_of_states_mass_mₑ": 4.8, "effective_density_of_valence_states_at_300_K_per_cm3": 2.6e+20, "valence_top_at": "Γ", "distance_to_the_next_valence_band_eV": 0.0}, "structure": {"cell": {"a": 14.86, "b": 8.634, "c": 8.947, "beta": 124.51}, "sites": [["Sn", "4a", 0, 0.241, 0], ["Sn", "4a", 0.2233, 0.2502, 0.6277], ["P", "4a", 0.1124, 0.0288, 0.814], ["P", "4a", 0.2564, 0.4072, 0.3255], ["S", "4a", 0.4624, 0.0892, 0.7977], ["O", "4a", 0.0638, 0.1364, 0.8843], ["O", "4a", 0.0187, 0.073, 0.1674], ["O", "4a", 0.0682, 0.347, 0.4408], ["O", "4a", 0.145, 0.344, 0.1747], ["O", "4a", 0.2026, 0.073, 0.4658], ["O", "4a", 0.1619, 0.1215, 0.7336], ["O", "4a", 0.279, 0.3818, 0.5137], ["O", "4a", 0.2587, 0.4166, 0.8063], ["O", "4a", 0.3455, 0.3271, 0.3159], ["O", "4a", 0.3793, 0.1628, 0.8155], ["O", "4a", 0.4602, 0.0797, 0.3162], ["O", "4a", 0.4387, 0.1157, 0.6158]], "relaxed_in": "r²SCAN", "starting_structure": "a calculated one from the Materials Project"}, "ground_state": {"method": "r²SCAN", "program": "dft", "energy_above_hull_meV_per_atom": 0, "magnetic_order": "none"}, "notes_on_the_results": {"notes": ["The remaining notes are on the crystal's structure and ground state.", "The crystal's relaxation moved far from the starting structure."]}, "run_times": {"this_property": ["r²SCAN single point with band energies, 5 runs (34 atoms, 24 k-points): from 25 s (bands at 39 k-points) to 1.8 min (bands at 320 k-points) on 16 vCPUs (AMD EPYC), summing to 5.9 min.", "BoltzTraP2, band interpolation and Boltzmann transport (34 atoms, 9 bands, 447 irreducible k-points): 6 s on 4 vCPUs (AMD EPYC).", "Together these used 95 vCPU-minutes."]}}